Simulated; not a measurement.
{"formula": "ScZr5Al2", "space_group": "Pbam", "property": "Bader charges", "method": {"name": "r²SCAN, with Bader's analysis of the density", "program": "our DFT code", "known_error": "In our tests on over 100 crystals, our DFT code's and VASP's mean charges of an element differed by 0.01 e in the median, and by about 0.3 e at most, in perchlorates, where our DFT code's match a calculation with all the electrons."}, "notes": ["A Bader charge is not an oxidation state: in a salt it's usually smaller, and in an alloy it also counts how the atoms share the space.", "Our own script averages the atoms' charges, and gives any maximum of the density on a bond between two like atoms of a non-metal or metalloid to those atoms.", "Electrons between the atoms, as in an electride, count as an atom's unless the density has a maximum there."], "structure": {"cell": {"a": 6.195, "b": 12.353, "c": 4.382}, "sites": [["Sc", "2a", 0, 0, 0], ["Zr", "2c", 0, 0.5, 0], ["Zr", "4g", 0.0036, 0.2501, 0], ["Zr", "4h", 0.2457, 0.6274, 0.5], ["Al", "4h", 0.2513, 0.3756, 0.5]], "relaxed_in": "r²SCAN", "starting_structure": "a calculated one from the Alexandria database"}, "values": {"mean_charges_e": {"Sc": 1.16, "Zr": 0.32, "Al": -1.38}, "mean_basin_volumes_Å3": {"Sc": 13.1, "Zr": 20.6, "Al": 25.7}}, "ground_state": {"method": "r²SCAN", "program": "our DFT code", "energy_above_hull_meV_per_atom": 12, "magnetic_order": "none"}, "run_times": {"this_property": ["Our DFT code, r²SCAN single point with Bader charges (16 atoms, 252 k-points): 18 s on 16 vCPUs (AMD EPYC)."]}}